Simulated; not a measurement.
{"formula": "Co4Ni7Pt", "space_group": "P-1", "property": "electric field gradients and quadrupole couplings", "method": {"name": "r²SCAN", "program": "our DFT code", "known_error": "These runs use our DFT code's usual PAW data, as the ground state did."}, "notes": ["The gradients are for atoms at rest. Vzz is the tensor's principal value of largest size. A coupling is the size of eQVzz/h, for the isotope's tabulated quadrupole moment Q (Stone, IAEA, INDC(NDS)-0833, 2021). A site's number counts its element's sites in the structure's order.", "Spin–orbit coupling is left out, which can move the gradients at and beside Pt. In our tests it moved some heavy elements' by next to nothing, and Bi's in Bi₂Se₃ by over half.", "We haven't compared a gradient at Pt with measurement, so the known error doesn't cover it.", "The gradients are those of the magnetic state, whose order, uneven filling of the orbitals or slight distortion can give a site a gradient or an asymmetry that the structure's symmetry forbids. Where it makes a site's atoms differ, the largest is given. An NQR line leaves out the hyperfine field of that order, which would split it.", "The remaining notes are on the crystal's structure and ground state.", "r²SCAN puts the magnetic metals Cr, Fe and Co too low in energy beside many of their compounds, so one that has been made can seem unstable, most of all where that element is among its competing phases.", "r²SCAN can give a metal moments that are too large, or that the real one lacks, and can choose the wrong order."], "caution": "Some of these results are doubtful; see the notes after them.", "structure": {"cell": {"a": 4.284, "b": 5.062, "c": 6.554, "alpha": 78.9, "beta": 72.56, "gamma": 89.89}, "sites": [["Co", "2i", 0.0028, 0.6683, 0.3423], ["Co", "2i", 0.5002, 0.0841, 0.6624], ["Ni", "1a", 0, 0, 0], ["Ni", "2i", 0.0003, 0.8396, 0.6622], ["Ni", "2i", 0.4963, 0.4145, 0.3391], ["Ni", "2i", 0.4982, 0.76, 1], ["Pt", "1c", 0, 0.5, 0]], "relaxed_in": "r²SCAN", "starting_structure": "a calculated one from the Alexandria database"}, "values": {"sites": {"Co1": {"Vzz_1e21_V_per_m2": 2.15, "asymmetry": 0.75, "isotope": "59Co", "quadrupole_coupling_size_MHz": 21.8, "highest_NQR_line_MHz": 4.39}, "Co2": {"Vzz_1e21_V_per_m2": 2.18, "asymmetry": 0.42, "isotope": "59Co", "quadrupole_coupling_size_MHz": 22.2, "highest_NQR_line_MHz": 4.66}, "Ni1": {"Vzz_1e21_V_per_m2": -1.19, "asymmetry": 0.98, "isotope": "61Ni", "quadrupole_coupling_size_MHz": 4.67, "highest_NQR_line_MHz": 2.68}, "Ni2": {"Vzz_1e21_V_per_m2": -0.91, "asymmetry": 0.46, "isotope": "61Ni", "quadrupole_coupling_size_MHz": 3.55, "highest_NQR_line_MHz": 1.83}, "Ni3": {"Vzz_1e21_V_per_m2": 1.58, "asymmetry": 0.58, "isotope": "61Ni", "quadrupole_coupling_size_MHz": 6.18, "highest_NQR_line_MHz": 3.26}, "Ni4": {"Vzz_1e21_V_per_m2": -1.2, "asymmetry": 0.1, "isotope": "61Ni", "quadrupole_coupling_size_MHz": 4.71, "highest_NQR_line_MHz": 2.36}, "Pt": {"Vzz_1e21_V_per_m2": -1.98, "asymmetry": 0.49, "Vzz_axis": "at 46° to its shortest bond (to Ni)"}}}, "ground_state": {"method": "r²SCAN", "program": "our DFT code", "energy_above_hull_meV_per_atom": 23, "magnetic_order": "ferromagnetic"}, "notes_on_the_results": {"notes": ["At Pt, a coarser mesh of k-points changes the gradient by 8%.", "By Löwdin's projections in our DFT code, Pt's d orbitals hold 9.05 electrons, and dxy + dx²−y² − (dxz + dyz)/2 − dz² is +0.02, with z along the axis of Vzz. These counts move charge from anions to cations, so they compare only between sites with like neighbours, and to about 0.03 electron. A positive imbalance makes Vzz more positive, but uneven p orbitals, which aren't counted, often outweigh it.", "The gradient at Pt is what is left of large parts that cancel.", "The gradient at Ni1, Ni2, Ni3 and Ni4 is less sure than the known error says. In our repeats of gradients over 0.3 × 10²¹ V/m² that passed our other checks, our DFT code's and VASP's sizes differed by over a quarter at 17 of 48 sites of Ni, against 4% of the sites of most other elements.", "At Co1, Co2, Ni1, Ni2, Ni3 and Ni4, a coarser mesh of k-points may change the gradient by up to a quarter, or by 0.04 × 10²¹ V/m² where it is small.", "Where the asymmetry is near 1, Vzz's sign and axis say little."]}, "run_times": {"this_property": ["Our DFT code, r²SCAN single point with electric field gradients (12 atoms, 1,512 k-points, spin-polarised): 2.5 min on 16 vCPUs (Intel Xeon).", "Our DFT code, r²SCAN single point with electric field gradients on a coarser k-mesh as a check (12 atoms, 700 k-points, spin-polarised): 3.0 min on 16 vCPUs (Intel Xeon).", "Our DFT code, r²SCAN single point (12 atoms, 700 k-points, spin-polarised): 3.6 min on 16 vCPUs (AMD EPYC).", "Together these used 2.4 vCPU-hours."]}}